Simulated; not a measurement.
{"formula": "La2Pt", "space_group": "C2/m", "property": "plasma frequency and Fermi velocity", "method": {"name": "r²SCAN", "program": "The DFT code and BoltzTraP2 26.3.1", "known_error": "In our tests on 28 metals, its plasma frequencies missed the measured ones by 13% in the median and were mostly too high, most of all in the magnets Fe and FeSn, at 1.7 and 2.6 times the measured."}, "notes": ["BoltzTraP2 interpolated the bands from 850 irreducible k-points. The sums over the Fermi surface are at 300 K, without spin–orbit coupling. The plasma frequency is Drude's, unscreened. All electrons are taken to have one mean free path λ, which isn't calculated. Correlations that make electrons heavier are left out.", "These are the figures of the magnetic order that is given, and can change much with that order.", "The remaining notes are on the crystal's structure and ground state.", "r²SCAN can give a metal moments that are too large, or that the real one lacks, and can choose the wrong order."], "caution": "The crystal's structure or ground state is in some doubt; see the notes after the results.", "structure": {"cell": {"a": 13.177, "b": 3.998, "c": 8.711, "beta": 126.26}, "sites": [["La", "4i", 0.0862, 0, 0.3934], ["La", "4i", 0.3321, 0, 0.9233], ["Pt", "4i", 0.3689, 0, 0.3015]], "relaxed_in": "r²SCAN", "starting_structure": "a calculated one from the Alexandria database"}, "values": {"plasma_frequency_eV": 2.84, "rms_fermi_velocity_1e5_m_per_s": 3.32, "resistivity_times_mean_free_path_1e-16_ohm_m2": 21.8, "lowest_plasma_frequency_eV": 2.31, "highest_plasma_frequency_eV": 3.28, "resistivity_times_mean_free_path_along_best_axis_1e-16_ohm_m2": 17.4, "resistivity_times_mean_free_path_along_worst_axis_1e-16_ohm_m2": 30.9, "spin_polarisation_of_current_percent": -6}, "ground_state": {"method": "r²SCAN", "program": "dft", "energy_above_hull_meV_per_atom": 42, "magnetic_order": "ferromagnetic", "kind_of_order_is_decided_in_this_method": false}, "notes_on_the_results": {"notes": ["The plasma frequency is 3.28 eV along b, 2.86 normal to the ab plane and 2.31 along a, with a root mean square of 2.84.", "The resistivity times λ is 17.4 × 10⁻¹⁶ Ω m² along b, 21.1 normal to the ab plane and 30.9 along a, with a harmonic mean of 21.8.", "The mean plasma frequency is 1.94 eV for the majority spin and 2.07 eV for the minority spin, which add in squares. In these sums the two spins have 0.43 and 0.44 states per eV and atom, with root-mean-square velocities of 3.24 and 3.40 × 10⁵ m/s. With one relaxation time, the current's spin polarisation is 6%, in favour of the minority spin.", "The remaining notes are on the crystal's structure and ground state.", "Another structure of this formula, one built by analogy with a form of Gd₂Pt, in space group Pnma, lies 26 meV per atom below the crystal."]}, "run_times": {"this_property": ["r²SCAN single point with band energies, 5 runs (6 atoms, 540 k-points, spin-polarised): from 35 s (bands at 320 k-points) to 64 s (bands at 850 k-points) on 16 vCPUs, summing to 4.0 min.", "BoltzTraP2, band interpolation and Boltzmann transport, 3 runs (6 atoms, 10 bands): from 3 s (119 irreducible k-points) to 5 s (850 irreducible k-points) on 4 vCPUs (AMD EPYC), summing to 12 s.", "Together these used 65 vCPU-minutes."]}}